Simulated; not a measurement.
{"formula": "K3Nb2S11", "space_group": "C2/c", "property": "band gap", "method": {"name": "HSE06, without phonons or spin–orbit coupling, but for the values that name the coupling", "program": "dft", "known_error": "In our tests on 150 semiconductors to which it gave 1 to 4 eV, HSE06 missed the measured gap by 0.3 eV on average, and was up to about 1 eV too narrow in ionic ones."}, "notes": ["HSE06's band edges were sought on its k-mesh, at points where the ground state's bands lie at or near their edges, and where its own levels pointed to a narrower gap. So a place that symmetry doesn't fix is usually taken from those bands, and is only rough.", "Coordinates of k are in the reciprocal axes of the conventional cell."], "structure": {"cell": {"a": 35.596, "b": 7.815, "c": 12.116, "beta": 100.7}, "sites": [["K", "8f", 0.0327, 0.1804, 0.0921], ["K", "8f", 0.1173, 0.2742, 0.8297], ["K", "8f", 0.2086, 0.3457, 0.2581], ["Nb", "8f", 0.0818, 0.2017, 0.4259], ["Nb", "8f", 0.1778, 0.2157, 0.5838], ["S", "8f", 0.0381, 0.4446, 0.4281], ["S", "8f", 0.0446, 0.0157, 0.8505], ["S", "8f", 0.0496, 0.3064, 0.5773], ["S", "8f", 0.1051, 0.3297, 0.2684], ["S", "8f", 0.1189, 0.0432, 0.5968], ["S", "8f", 0.1326, 0.4549, 0.5526], ["S", "8f", 0.1399, 0.1406, 0.3536], ["S", "8f", 0.164, 0.095, 0.0553], ["S", "8f", 0.184, 0.4941, 0.4987], ["S", "8f", 0.2037, 0.2376, 0.7649], ["S", "8f", 0.2344, 0.1366, 0.502]], "relaxed_in": "r²SCAN+rVV10", "starting_structure": "a measured one from the Crystallography Open Database"}, "values": {"band_gap_eV": 2.32, "gap_type": "indirect", "valence_top_at": "zone-boundary point k = (1, 0, 0)", "conduction_bottom_at": "near k = (0, 0.4, 0)", "least_direct_gap_eV": 2.35, "least_direct_gap_at": "near k = (0, 0.4, 0)", "band_gap_with_spin_orbit_eV": 2.32}, "ground_state": {"method": "r²SCAN+rVV10", "program": "dft", "energy_above_hull_meV_per_atom": 3, "band_gap_eV": 1.66, "magnetic_order": "none"}, "notes_on_the_results": {"notes": ["Spin–orbit coupling doesn't change the gap in r²SCAN on this structure, and so is taken not to change HSE06's."]}, "run_times": {"this_property": ["HSE06 single point with band energies (64 atoms, 6 k-points, bands at 2 k-points): 2.0 min on 32 vCPUs (Intel Xeon).", "r²SCAN single point, 2 runs (64 atoms): 15 s (6 k-points) and 17 s (30 k-points) on 16 vCPUs.", "r²SCAN single point with band energies, 2 runs (64 atoms, 6 k-points): 46 s (bands at 22 k-points) and 54 s (bands at 24 k-points) on 16 vCPUs (Intel Xeon).", "r²SCAN+SOC single point with band energies (64 atoms, 6 k-points, with a search for the band edges over many further k-points): 4.1 min on 16 vCPUs (Intel Xeon).", "Together these used 2.7 vCPU-hours.", "Of these, the runs added for a study of the band edges with spin–orbit coupling (methods run: r²SCAN, r²SCAN+SOC) used 1.7 vCPU-hours.", "A calculation may also rest on runs that weren't added for it."]}}